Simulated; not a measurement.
{"formula": "Sr12InGa6", "space_group": "Im-3", "property": "magnetic moments under pressure", "method": {"name": "r²SCAN, from cells of slightly less and more volume with the shape and atoms relaxed, at 0 K", "program": "dft", "known_error": "In our tests of r²SCAN on three strongly magnetic metals, the net moment's fall with pressure was within 12% of the measured one in two of them, but three times too small in YFe₂, and in 29 crystals whose d ln m/d ln V was 1 or more, another meta-GGA found no magnetic order in half, and typically differed by a factor of two in the rest."}, "caution": "Some of these results are doubtful; see the notes after them.", "structure": {"cell": {"a": 11.223}, "sites": [["Sr", "24g", 0, 0.1854, 0.2961], ["In", "2a", 0, 0, 0], ["Ga", "12e", 0.1111, 0, 0.5]], "relaxed_in": "r²SCAN", "starting_structure": "a calculated one from the Alexandria database"}, "values": {"log_moment_slope_with_log_volume": null, "hydrostatic_bulk_modulus_GPa": 18.3}, "ground_state": {"method": "r²SCAN", "program": "dft", "energy_above_hull_meV_per_atom": 78, "magnetic_order": "ferromagnetic"}, "notes_on_the_results": {"notes": ["With 2% less and more volume (steps of 0.02 in ln V), and the shape and atoms relaxed, in the same magnetic order, the pressure changes by +0.37 and −0.36 GPa, which is a bulk modulus of 18.3 GPa.", "The integral of the spin density's size, which is 0.24 μB per atom, changes by −5.17% when squeezed and by +2.35% when stretched. Those make no single slope, as where the spin state changes. The squeezed side alone gives a d ln m/d ln V of 2.59 and the stretched side 1.18, and neither counts as a result.", "Its elastic constants didn't settle whether the structure is mechanically stable, and these results are for it with its symmetry kept.", "The remaining notes are on the crystal's structure and ground state.", "DFT often gives a metal weak moments that the real one lacks, so this one's may not be real."]}, "run_times": {"this_property": ["r²SCAN relaxation in a fixed cell, 3 runs (19 atoms, 5×5×5 k-mesh, spin-polarised): from 45 s (2 steps) to 67 s (3 steps) on 16 vCPUs (Intel Xeon), summing to 2.8 min."]}}